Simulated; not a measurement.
{"formula": "MgIn2TiO6", "space_group": "R3", "property": "spontaneous polarisation and its reversal", "method": {"name": "r²SCAN, by the Berry phase along a path from a relaxed non-polar structure, at 0 K", "program": "The DFT code, with our own scripts for that structure, the path, the branch and the barrier", "known_error": "In our tests on 22 ferroelectric phases, the polarisation at 0 K was typically 28% from the one measured at finite temperature and usually too high, by half or more in all five with barriers under 5 meV per atom. At worst it was 6.6 times the measured one in SrBi₂Ta₂O₉ and 3.5 times in Sn₂P₂S₆, or 1.9 and 2.3 times other published values, which we took up only after seeing those misses. No measurement tests the barrier or the field."}, "notes": ["The polarisation is the change from the reference, a non-polar structure halfway to the reversed crystal, on the one branch that the Berry phase follows over 6 points of a path from there to the crystal, which are interpolated and not relaxed. It is the charge that this route carries, and one that moves other atoms, or turns whole molecules, can give another size or the opposite sign.", "The reference was relaxed with its symmetry held, and is given with its own axes, origin and order of sites.", "The shifts of the crystal's sites run from the reference to the crystal, and are measured from the mean of the O atoms.", "The ideal field comes from the path's steepest slope of the energy against the polarisation, with the whole crystal turning over at once. Real crystals switch at far lower fields, by moving the walls between domains, if they don't break down first.", "Of five far references that were found, DFT was given only the two that a learned potential, PET-OMat, chose after relaxing each itself. No value here is the potential's.", "References were sought only in the crystal's primitive cell. An antipolar order that needs a larger cell wasn't tried, and could lie far lower, even below the crystal.", "The remaining notes are on the crystal's structure and ground state.", "In a wide-gap oxide of Ti, V, Nb, Ta, Mo or W, the gap in r²SCAN is typically 0 to 15% below the measured edge of absorption, by our tests."], "caution": "Some of these results are doubtful; see the notes after them.", "structure": {"cell": {"a": 5.292, "c": 14.084}, "sites": [["Mg", "3a", 0, 0, 0], ["In", "3a", 0, 0, 0.2188], ["In", "3a", 0, 0, 0.7144], ["Ti", "3a", 0, 0, 0.502], ["O", "9b", 0.0045, 0.3776, 0.772], ["O", "9b", 0.0237, 0.7215, 0.6011]], "relaxed_in": "r²SCAN", "starting_structure": "a calculated one from the Alexandria database"}, "values": {"spontaneous_polarisation_μC_per_cm2": 92.5, "switching_barrier_upper_bound_meV_per_atom": 79.3, "polar_well_depth_upper_bound_meV_per_atom": 56.6, "ideal_switching_field_upper_bound_MV_per_cm": 43.3, "its_components_along_the_axes_μC_per_cm2": {"c": -92.5}, "quanta_between_branches_μC_per_cm2": {"c": 198}, "shifts_along_the_polarisation_Å": {"Mg": 0.28, "In1": 1.19, "In2": 0.31, "Ti": 0.25, "O1": -0.08, "O2": 0.08}, "reference_band_gap_eV": 3.26, "reference_energy_above_the_crystal_meV_per_atom": 56.6, "reference_structure": {"space_group": "R-3", "cell": {"a": 5.366, "c": 13.767}, "sites": [["Mg", "3a", 0, 0, 0], ["In", "6c", 0, 0, 0.2833], ["Ti", "3b", 0, 0, 0.5], ["O", "18f", 0.0257, 0.3925, 0.2533]]}}, "ground_state": {"method": "r²SCAN", "program": "dft", "energy_above_hull_meV_per_atom": 54, "magnetic_order": "none"}, "notes_on_the_results": {"notes": ["The path has a hump, 53% of the way from the crystal to the reference. It may be far smaller or absent on a better path, and another route could be easier. Without the hump, the barrier would be the reference's own height.", "The path has a gap at every point that was calculated.", "Another reference, in space group R32, lies 243 meV per atom above the crystal. Its unrelaxed path's barrier is 243 meV per atom. By that route the polarisation would be 106 μC/cm² along +c, since other atoms end in other places, and so more or less charge is carried across the crystal.", "The search went on to far references, which take a large shear, or a shift of over 1.2 Å for some atom or 0.56 Å as a root mean square. Their paths' values are printed only for comparison, since a real crystal may well not switch by so long a route.", "A far one, in space group C2/m, lies 358 meV per atom above the crystal. Its unrelaxed path's barrier is 379 meV per atom, and it carries 106 μC/cm².", "A far one, in space group C2/m, lies 358 meV per atom above the crystal. Its unrelaxed path's barrier is 516 meV per atom, and it carries 106 μC/cm²."]}, "run_times": {"this_property": ["r²SCAN relaxation, 2 runs (10 atoms, 8 steps): 15 s (98 k-points) and 21 s (108 k-points) on 4 vCPUs (Intel Xeon).", "r²SCAN relaxation, 6 runs (10 atoms): from 7 s (7×7×7 k-mesh, 2 steps) to 17 s (100 k-points, 11 steps) on 16 vCPUs (Intel Xeon), summing to 76 s.", "r²SCAN single point, 2 runs (10 atoms, 7×7×7 k-mesh): 13 s each on 4 vCPUs (Intel Xeon).", "r²SCAN single point with band energies, 7 runs (10 atoms): from 8 s (98 k-points, bands at 18 k-points) to 16 s (108 k-points, bands at 60 k-points) on 4 vCPUs (Intel Xeon), summing to 85 s.", "r²SCAN single point with band energies, 2 runs (10 atoms, 80 k-points, bands at 301 k-points): 12 to 14 s each on 16 vCPUs (Intel Xeon).", "r²SCAN single point with Berry-phase polarisation, 13 runs (10 atoms): from 9 s (5×5×5 k-mesh) to 43 s (9×9×9 k-mesh) on 4 vCPUs (Intel Xeon), summing to 2.8 min.", "r²SCAN single point with Berry-phase polarisation, 19 runs (10 atoms, 9×9×9 k-mesh): 18 to 41 s each on 16 vCPUs (Intel Xeon), summing to 9.8 min.", "The learned potential PET-OMat, screening of polarisation-switching paths (10 atoms, 5 paths): 18 s on 4 vCPUs (Intel Xeon).", "Together these used 3.4 vCPU-hours."]}}